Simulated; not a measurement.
{"formula": "Sc2Si2O7", "space_group": "C2/m", "property": "point defect", "of": {"defect": "Al on Si's site"}, "method": {"name": "r²SCAN supercell at one k-point, searched from several starting structures in PBEsol, corrected for its size, and set against HSE06's band edges", "program": "VASP 6.6.1, with our DFT code for the band edges and the permittivity, and pydefect 0.10.1 for the correction", "known_error": "Twenty-four acceptors' levels were 0.26 eV from measured ones on average, and mostly too deep; formation energies were 0.5 eV off for Schottky and Frenkel pairs, nearly all in halides, and a like calculation of neutral oxygen vacancies was 0.8 eV off."}, "notes": ["Charges from +1 to −1 were calculated, in a supercell of 88 atoms whose images lie 10.2 Å apart. There, at one mean-value k-point, away from Γ, VASP relaxed eight defect structures with PBEsol, and then, with r²SCAN, the best at each charge that the defect held. A relaxation stops, often at its first step in the second functional, once it is predicted to gain under 4 meV more in the first or 8 meV in the second, and that gain is counted. One that runs out of steps may have up to 50 meV left. The size correction (after Kumagai and Oba) uses a static permittivity of 8.6 to 11.3 by axis.", "The remaining notes are on the crystal's structure and ground state.", "The gap in r²SCAN is typically 20 to 30% too narrow, by our tests."], "caution": "Some of these results are doubtful; see the notes after them.", "structure": {"cell": {"a": 6.514, "b": 8.5, "c": 4.688, "beta": 102.81}, "sites": [["Sc", "4g", 0, 0.3097, 0], ["Si", "4i", 0.2239, 0, 0.408], ["O", "2c", 0, 0, 0.5], ["O", "4i", 0.3939, 0, 0.7204], ["O", "8j", 0.2359, 0.1575, 0.2131]], "relaxed_in": "r²SCAN", "starting_structure": "a measured one from the Crystallography Open Database"}, "values": {"host_band_gap_eV": 6.39, "stable_charges": [1, 0, -1], "transition_levels": [{"charges": "+1/0", "above_valence_band_eV": 0.23, "below_conduction_band_eV": 6.16}, {"charges": "0/-1", "above_valence_band_eV": 1.28, "below_conduction_band_eV": 5.11}], "formation_energy_with_fermi_level_at_valence_band_top_eV": {"+1": 1.89, "0": 2.12, "-1": 3.4}, "formation_energy_with_fermi_level_in_mid_gap_eV": 0.2, "growth_for_these_energies": {"favours_the_defect": "most", "chemical_potentials_from_elements_at_0_K_eV": {"Al": -6.62, "Si": -7.08}, "in_equilibrium_with": ["O₂ gas at 1000 K and 1 bar", "solid Al₂O₃ from the Materials Project", "solid Sc₃AlO₆ from Alexandria"]}, "unpaired_electrons": {"+1": 0, "0": 1, "-1": 0}, "capture_of_a_carrier": {"charge_before": 0, "captures": "electron", "zero_phonon_line_eV": 5.11, "relaxation_energy_eV": 1.06, "mean_phonon_energy_meV": 74, "huang_rhys_factor": 14.3, "classical_barrier_to_nonradiative_capture_eV": 3.9, "emission_peak_if_radiative_eV": 4.06, "emission_width_at_300_K_eV": 0.7}}, "ground_state": {"method": "r²SCAN", "program": "our DFT code", "energy_above_hull_meV_per_atom": 0, "magnetic_order": "none"}, "notes_on_the_results": {"notes": ["Aligned by the mean electrostatic potential, HSE06's valence-band top lies 0.80 eV below r²SCAN's, and its conduction-band bottom 0.61 eV above r²SCAN's, whose gap is 4.98 eV with the supercell's settings. Unless it is said below, a deep level stays put while those edges move, so its depth changes by that edge's shift.", "At a charge of −1, it has 4 O at 1.71 to 1.75 Å, where Si had 4 O at 1.63 Å. At a charge of 0, with one unpaired electron and 71% of the atoms' spin on two O, it has 4 O at 1.73 to 1.76 Å, where Si had 4 O at 1.63 Å. At a charge of +1, it has 5 O at 1.70 to 1.91 Å, where Si had 4 O at 1.63 Å, and lies 0.5 Å off the site.", "At a charge of 0 the defect can capture an electron from the conduction-band bottom, which frees 5.11 eV. The atoms then move, by 1.6 amu^½ Å in mass-weighted distance, and give 1.06 eV to phonons, so the emission peaks at 4.06 eV. Of that relaxation, 0.39 eV is the correction for the cell's size, mostly for the ions' polarisation beyond it. The motion and its forces are only those within the cell. By the forces that set off that motion, the phonons' mean energy is 74 meV, and so the Huang–Rhys factor is 14. That makes the band 0.66 eV wide at half its height in the cold, and 0.70 eV at 300 K. The two states' parabolas cross 3.9 eV up, which is the classical barrier to capture without light. Any error in HSE06's gap passes into these energies. Stiff modes rule the phonons' mean energy, so the Huang–Rhys factor is a lower bound. The electron is taken from its band's edge, though by this method it first traps itself in this crystal, by 0.48 eV, which would lower the zero-phonon line by as much. In our tests in GaN, this method's emission peaks were 0.15 to 0.9 eV too low.", "O₂ is taken as no richer than at 1000 K and 1 bar, and all else is at 0 K. With the Fermi level less than 2.99 eV below the conduction-band bottom its energy is below zero, so it would form until it had pushed the Fermi level back.", "The level (+1/0) lies inside r²SCAN's own valence band, and would leave the gap if it moved with that edge to HSE06's. By this method, the last hole at a charge of +1 is bound hardly more deeply, if at all, than one that traps itself in the perfect crystal, which gains 0.85 eV with its self-interaction avoided. So it may belong or pass to the host, and that charge may not be stable. This Al has no valence electron left to give once the defect's charge is −1, so at +1 the further holes are on the host's atoms, some of which may have formed a new bond. Only the nearest neighbours are listed, so longer bonds may be left out. HSE06 often makes so wide a gap too narrow, by a few tenths of an eV or, in the widest, by over 2 eV, so levels may lie further from one edge or both than is given, and one just inside the true gap may be missed. The edges' error also passes into the formation energies of charged states, and of those with a shallow or localised carrier."]}, "run_times": {"this_property": ["Our DFT code, r²SCAN single point (11 atoms, 80 k-points): 6 s on 4 vCPUs (AMD EPYC).", "Our DFT code, HSE06 single point with band energies (11 atoms, 48 k-points, bands at 2 k-points): 16 s on 16 vCPUs (AMD EPYC).", "Our DFT code, r²SCAN single point with band energies (11 atoms, 144 k-points, bands at 4 k-points): 8 s on 4 vCPUs (AMD EPYC).", "Our DFT code, r²SCAN DFPT Γ-point phonons, permittivity and Born charges with their ground state (11 atoms, 80 k-points, further k-points of its own for the field's response): 67 s on 16 vCPUs (Intel Xeon).", "pydefect, finite-size charge corrections, 9 runs: 2 to 3 s each on 4 vCPUs (AMD EPYC), summing to 24 s.", "Its runs, timed or not, include those on the perfect crystal, and any on an element, but not those behind its hull of competing phases."]}}